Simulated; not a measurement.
{"formula": "FeCoB2", "space_group": "Amm2", "property": "relaxed structure and formation energy", "method": {"name": "r²SCAN", "program": "dft", "known_error": "On magnetic metals in our tests, it missed measured formation enthalpies by 0.08 eV per atom and volumes by 2% on average. Its competing phases and elements may have used one too. Put on one zero, their energies agreed within 0.13 meV per atom in nine of ten, but about one magnetic run in fifty ended in another state."}, "notes": ["A learned potential took the relaxation's first steps, and DFT finished it. No distortion of lower symmetry was looked for, except any that an order of spins or orbitals brings, so the crystal may be unstable against one.", "The hull is built from a list of measured and predicted phases of these elements, in the same method. Most of those were relaxed by a learned potential and then loosely by DFT, which in a few left the potential's cell as it was.", "In our tests the cohesive energies of 22 transition metals missed by 0.4 eV per atom on average, and a compound carries its elements' errors in proportion.", "The states at the Fermi level are averaged over about 0.1 eV.", "A label such as B1 counts that element's sites, in the structure's order.", "r²SCAN puts the magnetic metals Cr, Fe and Co too low in energy beside many of their compounds, so one that has been made can seem unstable, most of all where that element is among its competing phases. In our tests, the formation energies of CoSb, Co₂P, Zr₂Co, HfCo₂, FeGe, FeSi and Cr₃Si lay about 0.1 to 0.2 eV per atom above measured ones, but those of Pt's alloys with Cr or Fe (CrPt₃, FePt, FePt₃ and Fe₃Pt) lay about as far below.", "r²SCAN can give a metal moments that are too large, or that the real one lacks, and can choose the wrong order."], "structure": {"cell": {"a": 2.961, "b": 2.874, "c": 7.32}, "sites": [["Fe", "2a", 0, 0, 0], ["Co", "2b", 0.5, 0, 0.2814], ["B", "2a", 0, 0, 0.7149], ["B", "2b", 0.5, 0, 0.5713]], "relaxed_in": "r²SCAN", "before_relaxation": {"source": "a calculated one from the Open Quantum Materials Database", "space_group": "Amm2", "cell": {"a": 2.996, "b": 2.874, "c": 7.312}, "sites": [["Fe", "2a", 0, 0, 0], ["Co", "2b", 0.5, 0, 0.2786], ["B", "2a", 0, 0, 0.7136], ["B", "2b", 0.5, 0, 0.5686]]}}, "values": {"formation_energy_eV_per_atom": -0.24, "energy_above_hull_meV_per_atom": 36, "cohesive_energy_eV_per_atom": 5.68, "band_gap_eV": 0.0, "states_at_fermi_level_per_eV_per_atom": 0.43, "unenhanced_sommerfeld_coefficient_mJ_per_K2_per_mol_of_atoms": 1.01, "density_g_per_cm3": 7.27, "volume_Å3_per_atom": 7.79, "magnetic_order": "antiferromagnetic", "kind_of_order_is_decided_in_this_method": true, "net_moment_μB_per_formula_unit": 0.0, "dimensions_of_bonding": 3, "is_polar": true, "nearest_neighbours_Å": {"B–B": 1.82, "Fe–B": 2.09, "Co–B": 2.1}, "neighbours": {"Fe": "7 B (1 at 2.09 and 6 at 2.13 Å), 6 Co (2 at 2.54 and 4 at 2.61 Å) and 2 Fe at 2.87 Å", "Co": "7 B (2 at 2.10 and 5 at 2.12 Å) and 6 Fe (2 at 2.54 and 4 at 2.61 Å)", "B1": "2 B at 1.82 Å (109° apart), 3 Fe (1 at 2.09 and 2 at 2.13 Å) and 4 Co at 2.12 Å", "B2": "2 B at 1.82 Å (109° apart), 3 Co (2 at 2.10 and 1 at 2.12 Å) and 4 Fe at 2.13 Å"}, "shortest_distances_of_other_pairs_Å": {"Co–Co": 2.87}, "lowest_mixture_of_other_formulas": [{"formula": "CoB", "space_group": "Pnma", "share_of_atoms": 0.5, "formation_energy_eV_per_atom": -0.287, "structure_is_from": "the Materials Project"}, {"formula": "FeB", "space_group": "Cmcm", "share_of_atoms": 0.5, "formation_energy_eV_per_atom": -0.265, "structure_is_from": "the Materials Project"}], "energy_above_that_mixture_meV_per_atom": 36}, "notes_on_the_results": {"notes": ["The formation energy is relative to ferromagnetic bcc Fe, ferromagnetic fcc Co (lower in r²SCAN than its usual form) and α-rhombohedral B.", "Another structure of this formula, one from the Materials Project in space group Pmc2_1, lies 5 meV per atom above the crystal, which counts as a tie, and has nearly the same volume."]}, "run_times": {"relaxation_and_ground_state": ["The learned potential PET-OMat, first guess at the structure, which DFT may not use (4 atoms): 9 s on 4 vCPUs (AMD EPYC).", "r²SCAN single point (4 atoms, 288 k-points, spin-polarised): 43 s on 4 vCPUs (AMD EPYC).", "r²SCAN relaxation, 4 runs (spin-polarised): from 11 s (4 atoms, 1,200 k-points, 6 steps) to 46 s (4 atoms, 6,600 k-points, 4 steps) on 16 vCPUs (AMD EPYC), summing to 88 s.", "r²SCAN single point, 15 runs (light settings): from 7 s (4 atoms, 1,050 k-points) to 26 s (8 atoms, 576 k-points, spin-polarised) on 4 vCPUs (AMD EPYC), summing to 3.7 min.", "r²SCAN single point, 3 runs (spin-polarised): from 10 s (8 atoms, 1,430 k-points) to 21 s (16 atoms, 288 k-points, light settings) on 16 vCPUs (AMD EPYC), summing to 46 s.", "r²SCAN single point with band energies (8 atoms, 1,430 k-points, bands at 562 k-points, spin-polarised): 22 s on 16 vCPUs (AMD EPYC).", "Together these used 60 vCPU-minutes."]}}